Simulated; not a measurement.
{"formula": "Mg2ZnS3", "space_group": "Cc", "property": "electric field gradients and quadrupole couplings", "method": {"name": "r²SCAN", "program": "dft", "known_error": "In our tests on 74 crystals, 83 quadrupole couplings of various elements lay typically 10% from the measured ones, and within 25% four times in five, though small ones can be far off."}, "notes": ["The gradients are for atoms at rest. Vzz is the tensor's principal value of largest size. A coupling is the size of eQVzz/h, for the isotope's tabulated quadrupole moment Q (Stone, IAEA, INDC(NDS)-0833, 2021). A site's number counts its element's sites in the structure's order.", "The remaining notes are on the crystal's structure and ground state.", "The gap in r²SCAN is typically 20 to 30% too narrow, by our tests."], "caution": "Some of these results are doubtful; see the notes after them.", "structure": {"cell": {"a": 6.821, "b": 11.833, "c": 6.811, "beta": 109.32}, "sites": [["Mg", "4a", 0, 0.0836, 0], ["Mg", "4a", 0.001, 0.2529, 0.5003], ["Zn", "4a", 0.0017, 0.4187, 0.0016], ["S", "4a", 0.3662, 0.4156, 0.1202], ["S", "4a", 0.3795, 0.2439, 0.6211], ["S", "4a", 0.3816, 0.0777, 0.1346]], "relaxed_in": "r²SCAN", "starting_structure": "a calculated one from the Alexandria database"}, "values": {"sites": {"Mg1": {"Vzz_1e21_V_per_m2": 0.23, "asymmetry": 0.28, "isotope": "25Mg", "quadrupole_coupling_size_MHz": 1.1, "highest_NQR_line_MHz": 0.326}, "Mg2": {"Vzz_1e21_V_per_m2": -0.102, "asymmetry": 0.8, "isotope": "25Mg", "quadrupole_coupling_size_MHz": 0.492, "highest_NQR_line_MHz": 0.135}, "Zn": {"Vzz_1e21_V_per_m2": -0.33, "asymmetry": 0.35, "Vzz_axis": "at 39° to its shortest bond (to S)", "isotope": "67Zn", "quadrupole_coupling_size_MHz": 0.967, "highest_NQR_line_MHz": 0.283}, "S1": {"Vzz_1e21_V_per_m2": 3.61, "asymmetry": 0.15, "isotope": "33S", "quadrupole_coupling_size_MHz": 6.06, "highest_NQR_line_MHz": 3.04}, "S2": {"Vzz_1e21_V_per_m2": 3.67, "asymmetry": 0.13, "isotope": "33S", "quadrupole_coupling_size_MHz": 6.16, "highest_NQR_line_MHz": 3.09}, "S3": {"Vzz_1e21_V_per_m2": 3.66, "asymmetry": 0.98, "isotope": "33S", "quadrupole_coupling_size_MHz": 6.13, "highest_NQR_line_MHz": 3.52}}}, "ground_state": {"method": "r²SCAN", "program": "dft", "energy_above_hull_meV_per_atom": 31, "magnetic_order": "none"}, "notes_on_the_results": {"notes": ["Where the asymmetry is near 1, Vzz's sign and axis say little."]}, "run_times": {"this_property": ["r²SCAN single point with electric field gradients (12 atoms, 180 k-points): 23 s on 4 vCPUs (AMD EPYC)."]}}